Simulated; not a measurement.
{"formula": "Ag2In2GeSe6", "space_group": "Cc", "property": "the gap in a hybrid that is tuned to an exact condition in this crystal", "method": {"name": "an optimally tuned hybrid, starting from the crystal as relaxed in r²SCAN+rVV10", "program": "Our DFT code; Quantum ESPRESSO 7.5 and the patched development version 8.0dev_s227 for the tuning; Wannier90 4.0.3", "run_in": "an optimally tuned hybrid with spin–orbit coupling", "in_general": "It is a PBE-based variant of Wing et al.'s hybrid (arXiv:2012.03278). Exact exchange has a share 1/ε∞ at long range. At short range it is tuned until removing an electron from a valence Wannier function costs its level's depth. Elements beyond Ni bring spin–orbit coupling. On 16 simple solids' measured cells, ours missed measured gaps by 0.13 eV on average, 0.4 at worst, allowing for omitted zero-point motion. Quantum ESPRESSO gives the energies, Wannier90 the function, pydefect the images' term and our DFT code the bands. Our own scripts find the share and the function's level and spread, and take spin–orbit coupling and off-mesh edges from a simpler hybrid.", "caveats": ["With r²SCAN's permittivity in place of a hybrid's, this version's gaps lay 0.1 eV under the published method's on average in 16 solids, and 0.3 eV under at most."]}, "notes": ["The crystal as relaxed in r²SCAN+rVV10 was calculated, with no atom moved, in a hybrid based on PBE whose share of exact exchange changes smoothly with the distance between electrons, from one value to another, and is half-way at 1.3 Å. That distance, set by a range parameter of 0.2 per bohr, is held fixed. Quantum ESPRESSO and Wannier90 tuned the share, and our DFT code gave the bands."], "values": {"band_gap_by_the_optimally_tuned_hybrid_in_eV": 1.68, "excess_of_the_least_direct_gap_over_the_band_gap_by_the_optimally_tuned_hybrid_in_eV": 0, "tuned_share_of_exact_exchange_at_short_range_in_%": 30.9, "spread_of_the_Wannier_function_that_it's_tuned_on_in_Å²": 2.51}, "structure": {"cell": {"a": 12.758, "b": 7.512, "c": 12.707, "beta": 109.69}, "sites": [["Ag", "4a", 0, 0.0906, 0], ["Ag", "4a", 0.2044, 0.2883, 0.6659], ["In", "4a", 0.0231, 0.4051, 0.3102], ["In", "4a", 0.3406, 0.0632, 0.0084], ["Ge", "4a", 0.2747, 0.2364, 0.2502], ["Se", "4a", 0.0135, 0.2612, 0.4942], ["Se", "4a", 0.1953, 0.0082, 0.8072], ["Se", "4a", 0.1967, 0.2666, 0.0567], ["Se", "4a", 0.2305, 0.4863, 0.3374], ["Se", "4a", 0.3941, 0.2347, 0.6217], ["Se", "4a", 0.4674, 0.2455, 0.2949]], "relaxed_in": "r²SCAN+rVV10", "starting_structure": "a measured one from the Crystallography Open Database"}, "notes_on_the_results": {"notes": ["At long range the share is 13.2%, the inverse of the electronic permittivity, which by perturbation theory in r²SCAN is 7.60, the mean of the principal values 7.24, 7.71 and 7.85.", "The share at short range was tuned on a Wannier function of the topmost isolated valence bands (25 per formula unit). Of the functions nearest to Se, which make up 82% of the levels near the valence top, it had the highest mean level in a first trial. Its centre is at Se, and its spread is 2.51 Å².", "In exact theory, taking an electron out of the highest filled level costs just that level's depth. A solid's bands are too spread out to show whether a hybrid obeys this, so it is asked of the function. In a cell of 66 atoms, with 0.23 eV added for the hole's periodic images, taking the electron out cost 0.11 eV more than the depth at a share of 25%, and 0.02 eV more than the depth at a share of 30%. A straight line through those gives the tuned share, 30.9%. An error of a tenth in the images' term would move that by 1.3 points.", "Band gap in the tuned hybrid, with spin–orbit coupling: 1.68 eV, direct, at Γ. Without the coupling the band gap is 1.70 eV. The change that the coupling makes was found on a coarser k-mesh."]}, "run_times": {"this_calculation": ["Our DFT code, r²SCAN DFPT permittivity and Born charges with their ground state (22 atoms, 75 k-points, further k-points of its own for the field's response): 9.4 min on 16 vCPUs (AMD EPYC).", "pydefect, image-charge correction: 2 s on 4 vCPUs (AMD EPYC).", "Our DFT code, PBE-based global hybrid single point (22 atoms, 30 k-points): 5.3 min on 32 vCPUs (AMD EPYC).", "Our DFT code, PBE-based global hybrid single point (22 atoms, 9 k-points): 2.4 min on 16 vCPUs (Intel Xeon).", "Our DFT code, PBE-based global hybrid single point with band energies (22 atoms, 30 k-points, bands at 4 k-points): 4.4 min on 32 vCPUs (AMD EPYC).", "Our DFT code, PBE-based global hybrid single point with band energies (22 atoms, 9 k-points, bands at 5 k-points): 6.2 min on 16 vCPUs (Intel Xeon).", "Our DFT code, range-separated hybrid single point (22 atoms, 30 k-points): 2.9 min on 32 vCPUs (AMD EPYC).", "Our DFT code, range-separated hybrid single point (22 atoms, 9 k-points): 2.5 min on 16 vCPUs (AMD EPYC).", "Our DFT code, r²SCAN+SOC single point with band energies (22 atoms, 24 k-points, with a search for the band edges over many further k-points): 1.8 min on 16 vCPUs (Intel Xeon).", "Our DFT code, PBE-based global hybrid+SOC single point (22 atoms, 9 k-points): 14 min on 32 vCPUs (AMD EPYC)."]}}